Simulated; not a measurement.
{"formula": "La2PuTaN5", "space_group": "Cmc2_1", "property": "electric field gradients and quadrupole couplings", "method": {"name": "r²SCAN", "program": "dft", "known_error": "In our tests on 74 crystals, none a known magnet or with a U, 83 quadrupole couplings lay typically 10% from the measured ones, but small ones can be far off, and in four salts with nearly degenerate d orbitals Fe's Mössbauer splittings were mostly 1.6 to 3 times too large."}, "notes": ["The gradients are for atoms at rest. Vzz is the tensor's principal value of largest size. A coupling is the size of eQVzz/h, for the isotope's tabulated quadrupole moment Q (Stone, IAEA, INDC(NDS)-0833, 2021). A site's number counts its element's sites in the structure's order.", "Spin–orbit coupling is left out, which can move the gradients at and beside Pu and Ta. In our tests it moved some heavy elements' by next to nothing, and Bi's in Bi₂Se₃ by over half.", "The gradients are those of the magnetic state, whose order, uneven filling of the orbitals or slight distortion can give a site a gradient or an asymmetry that the structure's symmetry forbids. Where it makes a site's atoms differ, the largest is given. An NQR line leaves out the hyperfine field of that order, which would split it.", "The remaining notes are on the crystal's structure and ground state.", "A partly filled 5f shell has several states in r²SCAN, and a calculation can end in one that is up to 0.1 eV per atom above the lowest, with another gap and another ranking of the magnetic orders.", "r²SCAN puts the filled 5f levels of plutonium too high and the empty ones too low, so the real gap may be much wider than r²SCAN's.", "r²SCAN can choose the wrong magnetic order, or give one to a crystal that really has none."], "caution": "Some of these results are doubtful; see the notes after them.", "structure": {"cell": {"a": 3.559, "b": 14.358, "c": 10.856}, "sites": [["La", "4a", 0, 0.1127, 0], ["La", "4a", 0, 0.1408, 0.4174], ["Pu", "4a", 0, 0.2155, 0.6962], ["Ta", "4a", 0, 0.4889, 0.2312], ["N", "4a", 0, 0.0507, 0.664], ["N", "4a", 0, 0.2815, 0.0557], ["N", "4a", 0, 0.3043, 0.3252], ["N", "4a", 0, 0.3816, 0.6831], ["N", "4a", 0, 0.4933, 0.9061]], "relaxed_in": "r²SCAN", "starting_structure": "a calculated one from the Alexandria database"}, "values": {"sites": {"La1": {"Vzz_1e21_V_per_m2": -11.6, "asymmetry": 0.1, "isotope": "139La", "quadrupole_coupling_size_MHz": 57.6, "highest_NQR_line_MHz": 12.3}, "La2": {"Vzz_1e21_V_per_m2": -16.4, "asymmetry": 0.59, "isotope": "139La", "quadrupole_coupling_size_MHz": 81.6, "highest_NQR_line_MHz": 16.8}, "Pu": {"Vzz_1e21_V_per_m2": null}, "Ta": {"Vzz_1e21_V_per_m2": -22.1, "asymmetry": 0.43, "isotope": "181Ta", "quadrupole_coupling_size_MHz": 1696, "highest_NQR_line_MHz": 357}, "N1": {"Vzz_1e21_V_per_m2": 1.9, "asymmetry": 0.79, "Vzz_axis": "at 72° to its shortest bond (to Ta)", "isotope": "14N", "quadrupole_coupling_size_MHz": 0.939, "highest_NQR_line_MHz": 0.89}, "N2": {"Vzz_1e21_V_per_m2": -0.99, "asymmetry": 0.91, "Vzz_axis": "along c", "isotope": "14N", "quadrupole_coupling_size_MHz": 0.49, "highest_NQR_line_MHz": 0.479}, "N3": {"Vzz_1e21_V_per_m2": 2.26, "asymmetry": 0.13, "Vzz_axis": "towards a neighbouring La", "isotope": "14N", "quadrupole_coupling_size_MHz": 1.11, "highest_NQR_line_MHz": 0.871}, "N4": {"Vzz_1e21_V_per_m2": -3.03, "asymmetry": 0.24, "Vzz_axis": "towards a neighbouring Ta", "isotope": "14N", "quadrupole_coupling_size_MHz": 1.5, "highest_NQR_line_MHz": 1.21}, "N5": {"Vzz_1e21_V_per_m2": -1.28, "asymmetry": 0.73, "Vzz_axis": "towards a neighbouring Ta", "isotope": "14N", "quadrupole_coupling_size_MHz": 0.632, "highest_NQR_line_MHz": 0.59}}}, "ground_state": {"method": "r²SCAN", "program": "dft", "energy_above_hull_meV_per_atom": 22, "magnetic_order": "ferromagnetic"}, "notes_on_the_results": {"notes": ["In 10²¹ V/m², Vzz comes out as −46.5 (asymmetry 0.82) at Pu. That isn't given as a value, since the f shell may be partly filled, and this calculation can't be relied on for which of its orbitals are filled.", "By Löwdin's projections, N1's p orbital along the axis of Vzz holds 1.38 electrons, and the two across it 1.40 each on average; N3's p orbital along the axis of Vzz holds 1.30 electrons, and the two across it 1.37 each on average; N4's p orbital along the axis of Vzz holds 1.41 electrons, and the two across it 1.35 each on average. These counts move charge from anions to cations, so they compare only between sites with like neighbours, and to about 0.03 electron. In our tests an imbalance of under 0.2 electron followed the gradient poorly.", "Where the asymmetry is near 1, Vzz's sign and axis say little.", "The remaining notes are on the crystal's structure and ground state.", "The ground state's moments on plutonium are the spins alone, without the orbital moments that spin–orbit coupling brings. The real moments on plutonium, and their order, may be quite different, or they may vanish."]}, "run_times": {"this_property": ["r²SCAN single point with electric field gradients (18 atoms, 180 k-points, spin-polarised): 1.8 min on 16 vCPUs (Intel Xeon).", "r²SCAN single point (18 atoms, 180 k-points, spin-polarised): 88 s on 16 vCPUs (Intel Xeon).", "Together these used 52 vCPU-minutes."]}}